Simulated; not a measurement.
{"formula": "AgAu5Zn", "space_group": "P4/mmm", "property": "orbital make-up of the electronic states", "method": {"name": "r²SCAN, with Löwdin's projections of the states", "program": "our DFT code", "known_error": "In our tests on 61 crystals, our DFT code and VASP agreed within 0.05 eV on a centre and 1 point on a share nine times in ten, but another choice of orbitals often changes a share by 10 to 60% of itself, and typically moves a centre by 0.1 eV, or by 0.3 for an early metal's d and 0.7 for a metal's p."}, "notes": ["Our DFT code projects the states on free atoms' orbitals, made orthogonal by Löwdin's method, and our own script averages over energy, so counts and shares are approximate.", "A shell's centre is the mean energy of the middle 80% of its filled states, over all its element's atoms, and its marks are the means around their 10% and 90% points. Its count includes its share of the bonds, so a formally empty shell has one too.", "In our tests against measurement (in arXiv:1505.05245 and arXiv:2007.11150), r²SCAN put the d states of Zn and Cd 1.6 to 3.2 eV too high.", "Energies are from the Fermi level, and states are counted down to −12 eV, or −17 for Zn 3d. A shell may have gaps between its marks, so its centre is a mean and needn't be a level. Weight in a distant band can pull a mark far out, and the centre too.", "Densities of states are of both spins, and are converged to about 5%, except beside narrow peaks and in dips. Those at the Fermi level are averaged over about 0.1 eV, so beside a steep edge they take in its tail.", "These states are calculated without spin–orbit coupling, which would split Au 5d."], "caution": "Some of these results are doubtful; see the notes after them.", "values": {"filled_shells": {"Ag 4d": {"electrons_per_atom": 9.9, "centre_eV": -4.54, "lower_mark_eV": -6.3, "upper_mark_eV": -2.9}, "Au 5d": {"electrons_per_atom": 9.8, "centre_eV": -4.46, "lower_mark_eV": -6.4, "upper_mark_eV": -2.8}, "Zn 3d": {"electrons_per_atom": 10.0, "centre_eV": -7.7, "lower_mark_eV": -8.0, "upper_mark_eV": -6.4}}, "states_at_the_fermi_level_per_eV_per_atom": 0.29, "mean_states_per_eV_per_atom_in_ranges_from_the_fermi_level": {"−1.5 to 0 eV": 0.25, "−0.3 to 0 eV": 0.25, "0 to 0.3 eV": 0.28, "0 to 1.5 eV": 0.29}, "shares_at_the_fermi_level_percent": {"Au 5d": 23, "Ag 4d": 2, "the rest": 75}, "states_at_the_fermi_level_per_eV_per_atom_of_its_element": {"Ag 4d": 0.035, "Au 5d": 0.094, "Zn 3d": 0.009}}, "structure": {"cell": {"a": 4.076, "c": 7.505}, "sites": [["Ag", "1a", 0, 0, 0], ["Au", "1c", 0.5, 0.5, 0], ["Au", "4i", 0, 0.5, 0.2817], ["Zn", "1d", 0.5, 0.5, 0.5]], "relaxed_in": "r²SCAN", "starting_structure": "a calculated one from the Alexandria database"}, "ground_state": {"method": "r²SCAN", "program": "our DFT code", "energy_above_hull_meV_per_atom": 33, "magnetic_order": "none"}, "notes_on_the_results": {"notes": ["Within 1.5 eV of the Fermi level the density of states, per eV and atom and averaged over about 0.1 eV, is highest (0.31) at +0.50 eV. Within 1.5 eV of the Fermi level it is lowest (0.22) at −0.55 eV.", "The rest of the states lies in shells that aren't named, such as most elements' outer s, or in no orbital, as between the atoms. At the Fermi level it is so large that the named shells are a poor description. Most metals' empty p shells aren't projected on, so their neighbours' counts and shares take in part of that weight."]}, "run_times": {"this_property": ["Our DFT code, r²SCAN single point with density of states (7 atoms, 405 k-points, 2,304-point k-mesh for the density of states): 26 s on 4 vCPUs (AMD EPYC)."]}}